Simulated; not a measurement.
{"step": "Ru(dmpd)2* → Ru(dmpd)* + dmpd*", "abbreviations": {"dmpd": "2,4-dimethylpentadienyl, C7H11"}, "face": "Ru(0001)", "about": "Part of a network of reactions for the thermal atomic layer deposition of Ru on itself. The slab was cut from the crystal at rev-vdW-DF2's lattice (a = 2.711, c = 4.276 Å), and is 6.4 Å thick, with its lowest 50% of atoms held. In rev-vdW-DF2's tests of this slab with Cl, CO and an adatom, a finer k-mesh than the energies' moved an energy of adsorption by up to 0.01 eV (0.5%), a wider cell (where the site was the same) by 0.01 eV (0.6%), and more held layers by 0.07 eV (3.3%), where the percentages are of those energies' mean size.", "method": "Plane-wave PAW DFT in our DFT code. rev-vdW-DF2 made the structures and vibrations, from starts that learned potentials proposed, and r²SCAN+rVV10, optB88-vdW and RPBE are single points on those structures. optB88-vdW is close kin to rev-vdW-DF2, so their agreement shows little, and RPBE has no dispersion, so it binds large fragments too weakly. A star marks what is adsorbed. Each fragment is alone in its cell on a clean face, where a film that grows is crowded and rough. Energies are electronic, with no zero-point energy unless they say so. The slab is Ru100, with its lowest 50 atoms held, in a cell of 1.59 nm² by 27.5 Å, with a dipole correction. Its k-mesh is 2×2 shifted for structures and 3×3 shifted for energies, which are extrapolated from a Gaussian smearing of 0.2 eV. Each energy had a search for lower electronic states. rev-vdW-DF2's also tested for a magnet, and the other methods have spin only where it found one. Wavenumbers are with the slab held still, so by the reduced mass the stretch of a bond to one of its atoms is too low, by up to about half where that atom is much the lighter. Reactants and products are each at their lowest found, and apart, from runs that aren't among those timed here. For a metal complex that any cycle doses, a whole silane, H2, O2, O3 and N2O, that is only among the forms in which it lands from the gas. Free molecules and solids were relaxed in rev-vdW-DF2 too, in cells and meshes of their own, and each method has one cutoff for them and the slab. Atoms count as bonded within 1.22 times the sum of their covalent radii plus 0.1 Å, and hollows of different stacking aren't told apart.", "search": "The learned potential PET-MAD began 32 scans, and refined the lowest, which it also tried at 24 other places. Another learned potential climbed from 32 copies of the lowest tops. A second search began from a low pose of Ru(dmpd)2* that DFT had relaxed. DFT tried 7 of the lowest paths, and a lower one may exist. Moves between sites and conformers are taken to be faster than the step. One calculator jumped between all these structures, which is the likely cause of any warning on its trajectory's energy.", "known_errors": ["Against 15 barriers of small molecules on Ru, Rh, Ir and NiAl, derived from measurements (three are those of functionals that match molecular beams, one of them RPBE), the mean absolute error was 0.41 eV (46% of the mean size) in rev-vdW-DF2, 0.50 (55%) in r²SCAN+rVV10, 0.35 (39%) in optB88-vdW and 0.16 (18%) in RPBE. On average rev-vdW-DF2 put the 7 from the gas 0.56 eV (77%) too low, the 5 splittings on the surface 0.29 eV (31%) too low and the 3 recombinations 0.28 eV (22%) too high. In rev-vdW-DF2, 29 differences between them of over 0.2 eV (0.87 on average) were 58% off, and 86% had the right sign. So rev-vdW-DF2 missed our pass mark (0.2 eV and 25%, with differences under 50% off and 85% right in sign). RPBE met it. Trends between faces are barely tested. No measured case had a halogen, a precursor or a large ligand, or was on Mo or a silicide.", "In all 26 whole reactions that were checked against tabulated enthalpies (of metal halides, carbonyls and RuO₄), all four methods put the way from the gaseous precursor to the film too far uphill, by a mean 1.6 to 1.9 eV a molecule (47% to 57% of the mean size). Their spread doesn't show this error, and how it's shared among the steps is unknown.", "A random 162 steps were searched again on PET-MAD alone, about three times as hard and from another seed. In rev-vdW-DF2 its top was over 0.1 eV lower (about 14% of a typical barrier) in 24, and that much higher in 11. Only 10 of the lower ones were converged saddles that lead to the products, and those were at most 0.5 eV lower.", "As a test of the program alone, VASP made r²SCAN+rVV10 single points on the same structures for 1099 steps of smaller fragments without spin. Its barriers differed from our DFT code's by a mean 0.004 eV (0.6% of their mean size), and by at most 0.03."], "outcome": "On the lowest proposed path DFT couldn't converge this step's saddle, so the barrier is only an estimate, which may be too high or too low. The top is no stationary point: DFT relaxed it with its reacting coordinates held where PET-MAD's path was highest, and with springs on any other bond within the adsorbate that was about to part. Its distances from the slab were held too, as a first relaxation slid away from that point or was otherwise unsound. ", "reaction_energy_eV": {"rev-vdW-DF2": -3.02, "r²SCAN+rVV10": -3.33, "optB88-vdW": -2.71, "RPBE": -2.06, "range": "1.27 eV, 46% of their mean size (0.62 eV without RPBE)", "signs": "agree"}, "in_rev-vdW-DF2": {"apart": {"Ru(dmpd)2*": "C to 1 Ru (×2); C to 3 Ru", "Ru(dmpd)*": "Ru to 4 Ru; C to 1 Ru; C to 3 Ru", "dmpd*": "C to 3 Ru (×2); C to 1 Ru (×3); H to 1 Ru"}, "at_the_top": {"bonds_to_the_slab_Å": {"C20–Ru(s)": [2.17], "C30–Ru(s)": [2.18], "C31–Ru(s)": [2.17, 2.24, 2.26], "H32–Ru(s)": [1.93], "H33–Ru(s)": [1.95]}, "own_bonds_Å": {"Ru1–C2": 2.16, "Ru1–C5": 2.16, "C2–C5": 1.42, "C5–C6": 1.51, "Ru1–C10": 2.23, "C5–C10": 1.44, "Ru1–C12": 2.22, "C10–C12": 1.42, "Ru1–C13": 2.12, "C12–C13": 1.45, "C12–C16": 1.5, "Ru1–C20": 2.34, "Ru1–H21": 1.94, "C20–H21": 1.17, "Ru1–C23": 2.25, "C20–C23": 1.46, "C23–C24": 1.5, "Ru1–C28": 2.33, "C23–C28": 1.41, "C28–C30": 1.48, "C30–C31": 1.48, "C31–H32": 1.2, "C31–H33": 1.16, "C30–C34": 1.53}, "bader_charge_e": -0.27, "bader_charges_e": {"Ru1": 0.63, "C2": -0.1, "C5": -0.07, "C6": 0.03, "C10": -0.1, "C12": -0.05, "C13": -0.1, "C16": 0.01, "C20": -0.27, "C23": -0.06, "C24": 0.03, "C28": -0.11, "C30": -0.06, "C31": -0.36, "C34": 0.02}, "work_function_eV": {"clean": 5.29, "with_it": 4.0}, "d_band_centre_of_the_bonded_atoms_when_clean_eV": -1.46, "largest_move_of_a_slab_atom_Å": 0.11, "wavenumbers_cm-1": "24 36 38 61 69 101 106 117 141 161 164 169 180 191 222 225 229 252 277 282 295 342 358 370 386 390 399 412 432 436 449 462 502 512 536 566 584 591 719 762 794 807 843 851 858 872 910 914 928 954 962 977 980 991 994 997 1006 1008 1013 1046 1050 1104 1115 1134 1181 1216 1230 1266 1267 1318 1337 1343 1350 1355 1357 1369 1371 1392 1410 1416 1420 1424 1431 1434 1438 1446 1470 1476 1488 1845 2240 2321 2824 2894 2899 2908 2921 2927 2968 2983 2984 2985 2992 2994 3001 3009 3019 3027 3032 3068 3100"}}, "notes": ["Ru(dmpd)2* is taken as it lands from the gas, with no full bond from its Ru to the slab. A form with one may be much lower, and may be the one in which it lands on another face.", "Whatever has over nine atoms other than H is in a wider cell than the rest. Each energy is taken against its own cell's clean slab.", "Another path has a saddle in rev-vdW-DF2, at +0.92 eV from this top.", "In RPBE the reactant lies above the free molecule at this structure, so that method's rates here mean little."], "run_times": ["a search for a fragment's poses with the learned potential PET-MAD (137 atoms): 585 s on 16 vCPUs (AMD EPYC).", "a search for a step's saddles with the learned potential PET-MAD, 2 runs (137 atoms): 3,038 to 3,585 s each on 16 vCPUs (AMD EPYC, Intel Xeon).", "rev-vdW-DF2 search for a saddle and its ends in our DFT code, with the learned potential PET-MAD choosing the steps, 4 runs (137 atoms): 5,241 to 25,305 s each on 16 vCPUs (AMD EPYC, Intel Xeon).", "rev-vdW-DF2 relaxation of a slab in our DFT code (100 atoms): 82 s on 16 vCPUs (AMD EPYC).", "rev-vdW-DF2 single point on a slab in our DFT code, with a search for lower electronic states, 3 runs (100 to 137 atoms): 43 to 1,062 s each on 16 vCPUs (AMD EPYC).", "r²SCAN+rVV10 single point on a slab in our DFT code, with a search for lower electronic states, 2 runs (100 to 137 atoms): 330 to 493 s each on 16 vCPUs (AMD EPYC).", "optB88-vdW single point on a slab in our DFT code, with a search for lower electronic states, 2 runs (100 to 137 atoms): 94 to 303 s each on 16 vCPUs (AMD EPYC, Intel Xeon).", "RPBE single point on a slab in our DFT code, with a search for lower electronic states, 2 runs (100 to 137 atoms): 73 to 143 s each on 16 vCPUs (AMD EPYC, Intel Xeon).", "searches for saddles and their ends with a learned potential, and not DFT (137 atoms): 46 s on one shared H100.", "rev-vdW-DF2 relaxation of a held top in our DFT code, with the learned potential PET-MAD choosing the steps, 3 runs (137 atoms): 267 to 486 s each on 16 vCPUs (AMD EPYC).", "rev-vdW-DF2 force constants of an adsorbate by finite differences in our DFT code, 7 runs (137 atoms): 1,083 to 4,332 s each on 16 vCPUs (AMD EPYC, Intel Xeon)."]}